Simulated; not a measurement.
{"formula": "CdP2", "space_group": "P4_32_12", "property": "band gap under pressure", "method": {"name": "r²SCAN, from cells of slightly less and more volume with the shape and atoms relaxed, at 0 K", "program": "dft", "known_error": "In our tests of r²SCAN on nine mostly stiff crystals without moments, the gap's dE/d ln V was on average 1.0 eV from the measured one and its dE/dP 7 meV per GPa, though a soft crystal's error per GPa can be many times that."}, "notes": ["The remaining notes are on the crystal's structure and ground state.", "The gap in r²SCAN is typically 20 to 30% too narrow, by our tests."], "caution": "Some of these results are doubtful; see the notes after them.", "structure": {"cell": {"a": 5.318, "c": 19.835}, "sites": [["Cd", "8b", 0.1264, 0.3478, 0.2016], ["P", "8b", 0.0202, 0.0231, 0.6261], ["P", "8b", 0.1925, 0.7147, 0.4348]], "relaxed_in": "r²SCAN", "starting_structure": "a calculated one from the Materials Project"}, "values": {"gap_slope_with_pressure_meV_per_GPa": -3.2, "gap_slope_with_log_volume_eV": 0.2, "least_direct_gap_slope_with_log_volume_eV": -0.41, "hydrostatic_bulk_modulus_GPa": 62.1}, "ground_state": {"method": "r²SCAN", "program": "dft", "energy_above_hull_meV_per_atom": 0, "band_gap_eV": 1.66, "magnetic_order": "none"}, "notes_on_the_results": {"notes": ["With 2% less and more volume (steps of 0.02 in ln V), and the shape and atoms relaxed, the pressure changes by +1.30 and −1.19 GPa, which is a bulk modulus of 62.1 GPa. Each 1% of volume changes a by 0.37% and c by 0.27%.", "The r²SCAN gap changes by −6 meV when squeezed and by +2 meV when stretched, so dE/d ln V is 0.20 eV and dE/dP is −3.2 meV per GPa. The two sides differ, so that slope is rough.", "The least direct gap changes by +5 meV when squeezed and by −11 meV when stretched, so its dE/d ln V is −0.41 eV and its dE/dP is 6.6 meV per GPa. The two sides differ, so that slope is rough.", "A slope of under 1 eV in the volume is within the method's error, so even its sign is unsure."]}, "run_times": {"this_property": ["r²SCAN relaxation in a fixed cell, 5 runs (24 atoms, 64 k-points): from 44 s (3 steps) to 80 s (4 steps) on 16 vCPUs, summing to 4.8 min.", "r²SCAN single point with band energies, 3 runs (24 atoms, 18 k-points, bands at 20 k-points): 19 to 26 s each on 16 vCPUs (AMD EPYC), summing to 70 s.", "Together these used 95 vCPU-minutes."]}}